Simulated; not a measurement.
{"formula": "BaLa2Co", "space_group": "C2/m", "property": "magnetic moments under pressure", "method": {"name": "r²SCAN, from cells of slightly less and more volume with the shape and atoms relaxed, at 0 K", "program": "dft", "known_error": "In our tests of r²SCAN on three strongly magnetic metals, the net moment's fall with pressure was within 12% of the measured one in two of them, but three times too small in YFe₂, and in 29 crystals whose d ln m/d ln V was 1 or more, another meta-GGA found no magnetic order in half, and typically differed by a factor of two in the rest."}, "notes": ["The remaining notes are on the crystal's structure and ground state.", "r²SCAN puts the magnetic metals Cr, Fe and Co too low in energy beside many of their compounds, so one that has been made can seem unstable, most of all where that element is among its competing phases."], "caution": "Some of these results are doubtful; see the notes after them.", "values": {"log_moment_slope_with_log_volume": null, "hydrostatic_bulk_modulus_GPa": null}, "structure": {"cell": {"a": 7.118, "b": 4.184, "c": 10.011, "beta": 90.72}, "sites": [["Ba", "2a", 0, 0, 0], ["La", "4i", 0.3203, 0, 0.6421], ["Co", "2c", 0, 0, 0.5]], "relaxed_in": "r²SCAN", "starting_structure": "a calculated one from the Alexandria database"}, "ground_state": {"method": "r²SCAN", "program": "dft", "energy_above_hull_meV_per_atom": 89, "magnetic_order": "antiferromagnetic", "kind_of_order_is_decided_in_this_method": false}, "notes_on_the_results": {"notes": ["Under pressure the cell's shape doesn't follow smoothly, so the numbers that follow may be far off, and don't count as results. With 2% less and more volume (steps of 0.02 in ln V), and the shape and atoms relaxed, in the same magnetic order, the pressure changes by +0.44 and −0.65 GPa, which is a bulk modulus of 27.0 GPa. Each 1% of volume changes a by −0.06%, b by 0.38% and c by 0.68%, and the angles too. The integral of the spin density's size, which is 0.32 μB per atom, changes by −2.26% when squeezed and by −52.19% when stretched. Those make no single slope, as where the spin state changes. The squeezed side alone gives a d ln m/d ln V of 1.13 and the stretched side −26.10, and neither counts as a result.", "Its elastic constants didn't settle whether the structure is mechanically stable, and these results are for it with its symmetry kept.", "The remaining notes are on the crystal's structure and ground state.", "The crystal's relaxation began in space group R3m with 4 atoms in the primitive cell, and didn't keep that symmetry.", "The magnetic order is undecided, since a start with parallel spins from this structure ends lower. Only some starts reach its moments, and DFT often gives such a metal moments that the real one lacks, so this one's may not be real.", "Relaxed from the crystal's structure, a start with parallel spins ends as low or lower, so the magnetic order is in doubt."]}, "run_times": {"this_property": ["r²SCAN relaxation in a fixed cell, 9 runs (8 atoms, 288 k-points, spin-polarised): from 1.9 min (1 step) to 7.0 min (6 steps) on 16 vCPUs (Intel Xeon), summing to 37 min."]}}